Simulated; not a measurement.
{"formula": "Na3BaSr2BiSb2", "space_group": "Amm2", "property": "band gap", "method": {"name": "HSE06, without phonons or spin–orbit coupling, but for the values that name the coupling", "program": "dft", "known_error": "In our tests on 56 compounds of Tl, Pb or Bi, HSE06 without spin–orbit coupling missed the measured gap by 0.5 eV on average, and was usually too wide."}, "notes": ["The change that spin–orbit coupling makes to the gap is from HSE06 made self-consistent with it.", "In our tests on 16 gaps under 4 eV, HSE06 with the coupling was 0.2 eV narrower than measured on average, and it can be 1 eV narrower in an ionic crystal."], "structure": {"cell": {"a": 4.939, "b": 14.58, "c": 8.256}, "sites": [["Na", "2a", 0, 0, 0], ["Na", "4d", 0, 0.122, 0.3647], ["Ba", "2b", 0.5, 0, 0.6703], ["Sr", "4e", 0.5, 0.2102, 0.0359], ["Bi", "2b", 0.5, 0, 0.2371], ["Sb", "4d", 0, 0.1712, 0.7468]], "relaxed_in": "r²SCAN+rVV10", "starting_structure": "a calculated one from the Open Quantum Materials Database"}, "values": {"band_gap_eV": 1.35, "gap_type": "direct", "valence_top_at": "Γ", "conduction_bottom_at": "Γ", "least_direct_gap_eV": 1.35, "band_gap_with_spin_orbit_eV": 1.02, "least_direct_gap_with_spin_orbit_eV": 1.02}, "ground_state": {"method": "r²SCAN+rVV10", "program": "dft", "energy_above_hull_meV_per_atom": 3, "band_gap_eV": 1.26, "band_gap_with_spin_orbit_eV": 0.97, "magnetic_order": "none"}, "run_times": {"this_property": ["HSE06 single point with band energies (9 atoms, 48 k-points, bands at 2 k-points): 21 s on 16 vCPUs (AMD EPYC).", "HSE06 single point (9 atoms, 12 k-points): 9 s on 16 vCPUs (AMD EPYC).", "HSE06+SOC single point (9 atoms, 12 k-points): 36 s on 16 vCPUs (AMD EPYC).", "Together these used 18 vCPU-minutes."]}}